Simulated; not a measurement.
{"formula": "Bi4Ta3O14", "space_group": "C2/c", "property": "relaxed structure and formation energy", "method": {"name": "r²SCAN", "program": "dft", "known_error": "On oxides and halides in our tests, it missed measured formation enthalpies by 0.07 eV per atom and volumes by 1% on average. Its competing phases and elements may have used one too. Put on one zero, their energies agreed within 0.13 meV per atom in nine of ten, but about one magnetic run in fifty ended in another state."}, "notes": ["A learned potential took the relaxation's first steps, and DFT finished it. No distortion of lower symmetry was looked for, except any that an order of spins or orbitals brings, so the crystal may be unstable against one.", "The values with spin–orbit coupling rest on a further run, with no atom moved and the spins started along c. All the others leave it out. In our tests on four compounds of Pb, formation energies lay 0.12 eV per atom below measured enthalpies on average without the coupling, and 0.03 below with it.", "The hull is built from a list of measured and predicted phases of these elements, in the same method. Most of those were relaxed by a learned potential and then loosely by DFT, which in a few left the potential's cell as it was.", "In our tests the cohesive energies of 22 transition metals missed by 0.4 eV per atom on average, and a compound carries its elements' errors in proportion.", "Without spin–orbit coupling, which lowers free atoms of Tl, Pb, Bi and Po, the cohesive energy is too high.", "The states at the Fermi level are averaged over about 0.1 eV.", "A label such as Bi1 counts that element's sites, in the structure's order.", "The formation energy is relative to rhombohedral Bi, bcc Ta and O₂ molecules.", "Our list of phases has no other structure of this formula, so none was compared.", "Without a U, r²SCAN can turn an insulating oxide or halide with moments into a metal.", "r²SCAN can give a metal moments that are too large, or that the real one lacks, and can choose the wrong order."], "caution": "Some of these results are doubtful; see the notes after them.", "structure": {"cell": {"a": 13.142, "b": 7.599, "c": 12.045, "beta": 101.78}, "sites": [["Bi", "8f", 0.1129, 0.1394, 0.4708], ["Bi", "8f", 0.1194, 0.395, 0.0091], ["Ta", "4e", 0, 0.8493, 0.25], ["Ta", "8f", 0.2469, 0.1142, 0.2414], ["O", "8f", 0.0036, 0.1298, 0.9152], ["O", "8f", 0.0224, 0.3913, 0.4223], ["O", "8f", 0.1103, 0.045, 0.2732], ["O", "8f", 0.1112, 0.3205, 0.78], ["O", "8f", 0.2047, 0.3476, 0.5867], ["O", "8f", 0.2057, 0.3612, 0.216], ["O", "8f", 0.2091, 0.0602, 0.0837]], "relaxed_in": "r²SCAN", "before_relaxation": {"source": "a calculated one from the Materials Project", "space_group": "C2/c", "cell": {"a": 13.255, "b": 7.656, "c": 12.086, "beta": 101.61}, "sites": [["Bi", "8f", 0.1146, 0.1413, 0.4686], ["Bi", "8f", 0.118, 0.3902, 0.007], ["Ta", "4e", 0, 0.8494, 0.25], ["Ta", "8f", 0.2487, 0.1093, 0.2413], ["O", "8f", 0.0041, 0.1344, 0.9158], ["O", "8f", 0.0229, 0.3922, 0.4197], ["O", "8f", 0.1101, 0.0424, 0.2724], ["O", "8f", 0.1111, 0.3227, 0.7814], ["O", "8f", 0.2064, 0.349, 0.5865], ["O", "8f", 0.2063, 0.359, 0.2172], ["O", "8f", 0.2094, 0.0628, 0.0817]]}}, "values": {"formation_energy_eV_per_atom": -2.168, "energy_above_hull_meV_per_atom": 69, "cohesive_energy_eV_per_atom": 5.63, "band_gap_eV": 0.0, "states_at_fermi_level_per_eV_per_atom": 0.25, "unenhanced_sommerfeld_coefficient_mJ_per_K2_per_mol_of_atoms": 0.6, "density_g_per_cm3": 9.04, "volume_Å3_per_atom": 14.02, "magnetic_order": "ferromagnetic", "kind_of_order_is_decided_in_this_method": false, "net_moment_μB_per_formula_unit": 0.99, "formation_energy_with_spin_orbit_eV_per_atom": -2.072, "band_gap_with_spin_orbit_eV": 0.0, "states_at_fermi_level_with_spin_orbit_per_eV_per_atom": 0.26, "dimensions_of_bonding": 3, "is_polar": false, "nearest_neighbours_Å": {"Ta–O": 1.91, "Bi–O": 2.19}, "neighbours": {"Bi1": "7 O at 2.25 to 2.63 Å", "Bi2": "8 O at 2.19 to 2.87 Å", "Ta1 and Ta2": "6 O at 1.91 to 2.06 Å [TaO₆ octahedron, angles 82 to 96°]", "O1 and O5": "1 Ta at 1.99 to 2.06 Å and 3 Bi at 2.26 to 2.64 Å", "O2": "3 Bi (2 at 2.19 and 1 at 2.27 Å)", "O3 and O6": "2 Ta at 1.96 to 2.06 Å (143 to 144° apart) and 1 Bi at 2.48 to 2.53 Å", "O4": "2 Ta at 1.93 and 2.00 Å (147° apart) and 1 Bi at 2.80 Å", "O7": "1 Ta at 1.91 Å and 3 Bi (1 at 2.25, 1 at 2.73 and 1 at 2.87 Å)"}, "shortest_distances_of_other_pairs_Å": {"Bi–Bi": 3.49, "Bi–Ta": 3.54, "Ta–Ta": 3.76}, "lowest_mixture_of_other_formulas": [{"formula": "BiTaO4", "space_group": "Pnna", "share_of_atoms": 0.857, "formation_energy_eV_per_atom": -2.427, "structure_is_from": "the Materials Project"}, {"formula": "BiO2", "space_group": "C2/c", "share_of_atoms": 0.143, "formation_energy_eV_per_atom": -1.1, "structure_is_from": "the Materials Project"}], "energy_above_that_mixture_meV_per_atom": 69}, "measured": ["Measured: volume 14.08 Å³/atom (293 K, diffraction)."], "notes_on_the_results": {"notes": ["Through its 7 O, Bi1 shares edges with 6 Bi and 2 Ta, and corners with 3 Ta. Through its 8 O, Bi2 shares edges with 6 Bi and 4 Ta. Through its 6 O, each Ta shares edges with 4 Bi, and corners with 2 Bi and 4 Ta (Ta–O–Ta 143 to 147°).", "The relaxed crystal is itself among the listed phases, one from the Materials Project, and the Materials Project or the COD lists a sample in its space group.", "The magnetic order is undecided, since the lowest states are too close to rank with confidence.", "Its Fermi level lies about 0.3 eV below a gap of about 3.3 eV, with 2 holes between them for every 42 atoms. A functional without exact exchange, or a high symmetry, can spread out a carrier that the real crystal traps."]}, "run_times": {"relaxation_and_ground_state": ["The learned potential PET-MAD, first guess at the structure, which DFT may not use (42 atoms): 13 s on 4 vCPUs (Intel Xeon).", "r²SCAN single point, 11 runs: from 11 s (42 atoms, 32 k-points, light settings) to 89 s (42 atoms, 192 k-points, spin-polarised) on 16 vCPUs (AMD EPYC), summing to 7.7 min.", "r²SCAN relaxation (42 atoms, 75 k-points, spin-polarised, 7 steps): 87 s on 16 vCPUs (AMD EPYC).", "r²SCAN single point with band energies, 2 runs (42 atoms, 192 k-points, spin-polarised): 89 s (bands at 16 k-points) and 3.1 min (bands at 149 k-points) on 16 vCPUs (AMD EPYC).", "r²SCAN single point with density of states (42 atoms, 32 k-points, 256-point k-mesh for the density of states, spin-polarised): 57 s on 16 vCPUs (AMD EPYC).", "r²SCAN+SOC single point with density of states (42 atoms, 32 k-points, 256-point k-mesh for the density of states): 26 min on 16 vCPUs (AMD EPYC).", "Together these used 11 vCPU-hours."]}}